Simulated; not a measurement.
{"reaction": "BMe2(CH2Ph) → BMe2 + CH2Ph", "what": "Loss of CH2Ph from (benzyl)dimethylborane as a radical, in the gas", "ligands": {"Me": "methyl", "CH2Ph": "benzyl"}, "about": "Each species is calculated as one uncharged molecule in vacuum, in its lowest form found, whatever its form in a real solid, liquid or vapour. Molecules are chosen to fill series, and some have never been made.", "series": ["Loss of CH2Ph from MMe2(CH2Ph) as a radical, in the gas", "Loss of X from BMe2X as a radical, in the gas"], "method": {"program": "The DFT code, in Gaussian basis sets, with all electrons and scalar relativity (X2C).", "structures": "Shapes, conformers and spins were searched with the learned potential OrbMol-v2. The lowest few of each spin were then relaxed in PBE0-D3(BJ), which also gave the harmonic vibrations. That used x2c-TZVPPall on C and H, and the energies' basis on other atoms.", "energies": "Single points on those structures, each with a search for lower electronic states, in x2c-TZVPPall (quadruple zeta from K on) with added diffuse functions, and with no counterpoise correction. Open shells are unrestricted, and so is a singlet where that lowers it. Each species has the spin that is lowest in ωB97M-V, which is the main method. ωB97M(2) is a double hybrid.", "CCSD(T)": "On restricted Hartree–Fock orbitals, in x2c-TZVPPall, plus MP2's change on going to x2c-QZVPPall with added diffuse functions. Hf to Hg instead have cc-pwCVTZ-PP and cc-pwCVQZ-PP, with core potentials. The valence is correlated, with any shells just under it, and the rest is frozen. It isn't extrapolated to a complete basis.", "thermal_terms": "An ideal gas at 1 bar, of rigid rotors with PBE0-D3(BJ)'s unscaled harmonic vibrations. The entropy of modes under about 100 cm⁻¹ is damped by Grimme's formula. Only one conformer counts, so entropies and free energies of floppy molecules are rough. All the methods share these terms, and the spin–orbit shift.", "charges_and_bond_orders": "Intrinsic charges and spin populations come from the DFT code's own form of intrinsic atomic orbitals, and bond orders are Wiberg–Mayer indices in similar orbitals.", "spin_orbit_coupling": "Only degenerate radicals' first-order lowering is counted, from their PBE0 orbitals, or for a free atom from the DFT code's built-in PBE atom."}, "check_against_measurements": "This reaction counts as unchecked, as the check had too few cases like it. On 36 measured main-group bond enthalpies (nearly all to H, halogens or alkyls, and none of them to Ga or In), ωB97M-V is off by a mean of 10 kJ/mol (3.1%), and passes the marks that were set beforehand.", "check_of_the_search": "Of 139 random reactions that were searched again, with 2.5 times the effort and other random starts, 0 of 263 species and 2 of 32 saddles came out over 4 kJ/mol lower. The largest fall in a barrier was 41 kJ/mol (13%). The reaction enthalpies moved by a mean of 0.1 kJ/mol (0.04%). That leaves out 1 whose repeat hadn't ended.", "products_less_reactants": {"enthalpy_at_298_K_kJ_per_mol": {"ωB97M-V": 386.7, "PBE0-D3(BJ)": 364.5, "r²SCAN-D4": 342.4, "ωB97M(2)": 386.9, "CCSD(T)": 378.5}, "agreement": "The 5 values agree on its sign. They span 45 kJ/mol, or 12% of ωB97M-V's.", "its_parts_kJ_per_mol": {"ωB97M-V electronic energy": 402.0, "spin–orbit shift": 0.0, "PBE0-D3(BJ) zero-point energy": -16.9, "heating to 298 K": 1.6}, "PBE0-D3(BJ)_entropy_at_298_K_J_per_mol_K": 178, "ωB97M-V_Gibbs_energy_at_1_bar_kJ_per_mol": {"298 K": 333, "500 K": 294, "700 K": 254}, "D3(BJ)_dispersion's_part_of_PBE0's_value_kJ_per_mol": 13.0}, "the_broken_bond_in_PBE0-D3(BJ)": {"ligand": "CH2Ph", "distances_Å": {"B–C": 1.581}, "bond_order": 0.98, "relaxed_force_constant_N_per_m": 341, "ligand's_intrinsic_charge_e": -0.15, "ligand's_Bader_charge_e": -0.67, "electronic_energy_to_part_the_unrelaxed_fragments_kJ_per_mol": 446, "their_relaxation_afterwards_kJ_per_mol": {"the rest": -6, "the ligand": -61}}, "ceilings_on_the_rate": {"method": "A rough ceiling, as no path was searched: the equilibrium constant, times the rate at which the two products would rejoin if every collision of hard spheres 5 Å across did so, and at most kT/h. A barrier to rejoining, a change of spin or the need to line up makes the real rate lower, perhaps by powers of ten. It's the forward rate alone, in the high-pressure limit, so a small molecule at a reactor's pressure can be far slower, and a surface far faster. The rates aren't checked against measurements, and an error of 10 kJ/mol changes one 8-fold at 300 °C. The methods share their entropies, whose error can be tenfold too, and isn't in the spread.", "200 °C": {"log10_of_the_rate_per_s": {"ωB97M-V": -23.2, "PBE0-D3(BJ)": -20.7, "r²SCAN-D4": -18.3, "ωB97M(2)": -23.2, "CCSD(T)": -22.3}, "spread_across_methods_in_powers_of_ten": 4.9, "in_ωB97M-V": {"set_by": "the products' parting", "ΔH_kJ_per_mol": 386, "log10_of_the_prefactor_of_exp(−ΔH/RT)_per_s": 19.5}}, "300 °C": {"log10_of_the_rate_per_s": {"ωB97M-V": -15.6, "PBE0-D3(BJ)": -13.6, "r²SCAN-D4": -11.6, "ωB97M(2)": -15.7, "CCSD(T)": -14.9}, "spread_across_methods_in_powers_of_ten": 4.1, "in_ωB97M-V": {"set_by": "the products' parting", "ΔH_kJ_per_mol": 386, "log10_of_the_prefactor_of_exp(−ΔH/RT)_per_s": 19.5}}, "400 °C": {"log10_of_the_rate_per_s": {"ωB97M-V": -10.3, "PBE0-D3(BJ)": -8.6, "r²SCAN-D4": -6.9, "ωB97M(2)": -10.4, "CCSD(T)": -9.7}, "spread_across_methods_in_powers_of_ten": 3.5, "in_ωB97M-V": {"set_by": "the products' parting", "ΔH_kJ_per_mol": 385, "log10_of_the_prefactor_of_exp(−ΔH/RT)_per_s": 19.5}}}, "species": [{"species": "BMe2(CH2Ph)", "name": "(benzyl)dimethylborane", "formula": "C9H13B", "spin": "singlet", "starts_relaxed": {"by the learned potential": 32, "by DFT, until clearly higher": 2}, "in_PBE0-D3(BJ)": {"bonds_to_the_centre": [{"ligand": "Me", "count": 2, "distances_Å": {"B–C": 1.562}, "bond_order": 1.04, "relaxed_force_constant_N_per_m": 374, "ligand's_intrinsic_charge_e": -0.12}, {"ligand": "CH2Ph", "count": 1, "distances_Å": {"B–C": 1.581}, "bond_order": 0.98, "relaxed_force_constant_N_per_m": 341, "ligand's_intrinsic_charge_e": -0.15}], "angles_degrees": {"C–B–C": [119, 121]}, "centre's_charge_e": {"intrinsic": 0.4, "Bader": 2.0}, "dipole_moment_D": 0.62, "highest_filled_level_eV": -6.72, "orbital_gap_eV": 6.27, "zero_point_energy_kJ_per_mol": 512.3, "entropy_at_298_K_J_per_mol_K": 427, "strongest_harmonic_infrared_bands_[cm⁻¹,km/mol]": [[1103, 51], [1184, 51], [1281, 52], [1318, 92], [1330, 116]], "atoms_Å": "B 0.000 0.000 0.000; C -0.982 -0.148 1.206; H -0.436 -0.565 2.062; H -1.856 -0.773 1.017; H -1.313 0.836 1.556; C -0.252 -0.772 -1.340; H -0.401 -1.840 -1.145; H -1.203 -0.432 -1.770; H 0.523 -0.659 -2.100; C 2.174 1.113 2.445; C 2.318 1.783 3.650; C 1.764 3.043 3.818; C 1.069 3.624 2.768; C 0.928 2.949 1.565; C 1.476 1.681 1.383; C 1.273 0.932 0.107; H 2.615 0.129 2.324; H 2.868 1.320 4.461; H 1.876 3.570 4.757; H 0.636 4.611 2.884; H 0.385 3.414 0.750; H 1.230 1.622 -0.747; H 2.140 0.294 -0.110"}}, {"species": "BMe2", "name": "dimethylboron", "formula": "C2H6B", "spin": "doublet", "⟨S²⟩_in_ωB97M-V": 0.751, "starts_relaxed": {"by the learned potential": 16, "by DFT, until clearly higher": 1}, "in_PBE0-D3(BJ)": {"bonds_to_the_centre": [{"ligand": "Me", "count": 2, "distances_Å": {"B–C": 1.544}, "bond_order": 1.09, "relaxed_force_constant_N_per_m": 382, "ligand's_intrinsic_charge_e": -0.12}], "angles_degrees": {"C–B–C": [129]}, "centre's_charge_e": {"intrinsic": 0.25, "Bader": 1.37}, "centre's_intrinsic_spin_population": 0.91, "dipole_moment_D": 1.06, "highest_filled_level_eV": -4.94, "orbital_gap_eV": 4.09, "zero_point_energy_kJ_per_mol": 193.3, "entropy_at_298_K_J_per_mol_K": 291, "strongest_harmonic_infrared_bands_[cm⁻¹,km/mol]": [[1009, 20], [1174, 29], [1328, 125], [1450, 16], [3056, 39]], "atoms_Å": "B 0.000 0.000 0.000; C -0.591 -1.391 -0.316; H -1.678 -1.278 -0.183; H -0.285 -2.186 0.365; H -0.435 -1.714 -1.353; C 0.295 1.178 -0.953; H -0.325 1.179 -1.859; H 1.333 1.023 -1.287; H 0.269 2.165 -0.491"}}, {"species": "CH2Ph", "name": "benzyl radical", "formula": "C7H7", "smiles": "[CH2]c1ccccc1", "spin": "doublet", "⟨S²⟩_in_ωB97M-V": 0.791}], "run_times": ["search over shapes, conformers and spins, with the learned potential OrbMol-v2, 3 runs (9 to 23 atoms): 27 to 75 s each on 4 vCPUs (AMD EPYC).", "PBE0-D3(BJ) relaxations and vibrations, in the DFT code (23 atoms): 111 s on 8 vCPUs (AMD EPYC).", "single points in four functionals, with PBE0's charges and bond orders, in the DFT code (23 atoms): 132 s on 8 vCPUs (AMD EPYC).", "PBE0-D3(BJ) relaxations and vibrations, in the DFT code, 2 runs (9 to 14 atoms): 55 to 91 s each on 4 vCPUs (AMD EPYC).", "single points in four functionals, with PBE0's charges and bond orders, in the DFT code, 2 runs (9 to 14 atoms): 56 to 86 s each on 4 vCPUs (AMD EPYC).", "CCSD(T) in a triple-zeta basis, and MP2 in a quadruple-zeta one, in the DFT code (23 atoms): 401 s on 32 vCPUs (AMD EPYC).", "CCSD(T) in a triple-zeta basis, and MP2 in a quadruple-zeta one, in the DFT code (9 atoms): 32 s on 8 vCPUs (AMD EPYC).", "CCSD(T) in a triple-zeta basis, and MP2 in a quadruple-zeta one, in the DFT code (14 atoms): 287 s on 16 vCPUs (AMD EPYC).", "PBE0-D3(BJ) single points of the two unrelaxed fragments, in the DFT code (9 atoms): 5 s on 8 vCPUs (AMD EPYC)."]}